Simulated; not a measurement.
{"step": "H2O* → OH* + H*", "covered_by": "dmbd*, 2 in the cell, or 1.3 a nm²", "abbreviations": {"dmbd": "2,3-dimethylbutadiene, C6H10"}, "face": "Ru(0001)", "about": "Part of a network of reactions for the thermal atomic layer deposition of Ru on itself. The slab was cut from the crystal at rev-vdW-DF2's lattice (a = 2.711, c = 4.276 Å), and is 6.4 Å thick, with its lowest 50% of atoms held. In rev-vdW-DF2's tests of this slab with Cl, CO and an adatom, a finer k-mesh than the energies' moved an energy of adsorption by up to 0.01 eV (0.5%), a wider cell (where the site was the same) by 0.01 eV (0.6%), and more held layers by 0.07 eV (3.3%), where the percentages are of those energies' mean size.", "method": "Plane-wave PAW DFT in our DFT code. rev-vdW-DF2 made the structures and vibrations, from starts that learned potentials proposed, and r²SCAN+rVV10, optB88-vdW and RPBE are single points on those structures. optB88-vdW is close kin to rev-vdW-DF2, so their agreement shows little. RPBE has no dispersion, so it binds large fragments too weakly, to the slab and to each other. A star marks what is adsorbed. Energies are electronic, with no zero-point energy unless they say so. PET-MAD ran with D3 dispersion. The slab is Ru100, with its lowest 50 atoms held, in a cell of 1.59 nm² by 25 Å, with a dipole correction. Its k-mesh is 2×2 shifted for structures and 3×3 shifted for energies, which are extrapolated from a Gaussian smearing of 0.2 eV. Each energy had a search for lower electronic states. rev-vdW-DF2's also tested for a magnet, and the other methods have spin only where it found one. In a bond or a structure the slab's atoms are marked (s) and the layer's (l), and z is from the slab's highest atom under the layer alone. Atoms count as bonded within 1.22 times the sum of their covalent radii plus 0.1 Å, and hollows of different stacking aren't told apart. Wavenumbers are with the slab held still, so by the reduced mass the stretch of a bond to one of its atoms is too low, by up to about half where that atom is much the lighter. The layer is held still too, so the stretch of a heavy atom's bond to one of its light atoms can be several times too low. The layer's copies are spectators, and whatever the equation names is added to them. Every structure has that same count, which stay whole on the slab but are arranged anew, and its energy is taken against the layer alone, as its own search arranged it, which needn't be the lowest way. What is added can squeeze the spectators into the rest of a small cell, which can cost more than on a wide face at this coverage. Only a metal atom that is added, bare or in a complex, may bond to spectators, and not if one of its ligands is their like. Any other bond to one counts as another species, and so as another step. Whether such a layer would form, or last at a process's temperature, isn't tested here. Each reactant and product is at its lowest found, in a cell of its own with the whole layer.", "the_layer_alone_in_rev-vdW-DF2": {"copies_by_their_bonds": {"C to 1 Ru (×2); C to 2 Ru; C to 3 Ru; H to 1 Ru (×2)": 1, "C to 1 Ru (×3); C to 3 Ru": 1}}, "search": "The learned potential PET-MAD began 18 scans and 40 guesses with the bonds half made, tried tops in 64 further arrangements of the spectators, and refined the lowest. DFT tried 3 of its lowest paths, and a lower one may exist. Moves between sites, of the spectators too, are taken to be faster than the step.", "known_errors": ["Against 15 barriers of small molecules on Ru, Rh, Ir and NiAl, derived from measurements (three are those of functionals that match molecular beams, one of them RPBE), the mean absolute error was 0.41 eV (46% of the mean size) in rev-vdW-DF2, 0.50 (55%) in r²SCAN+rVV10, 0.35 (39%) in optB88-vdW and 0.16 (18%) in RPBE. On average rev-vdW-DF2 put the 7 from the gas 0.56 eV (77%) too low, the 5 splittings on the surface 0.29 eV (31%) too low and the 3 recombinations 0.28 eV (22%) too high. In rev-vdW-DF2, 29 differences between them of over 0.2 eV (0.87 on average) were 58% off, and 86% had the right sign. So rev-vdW-DF2 missed our pass mark (0.2 eV and 25%, with differences under 50% off and 85% right in sign). RPBE met it. Trends between faces are barely tested. No measured case had a halogen, a precursor or a large ligand, or was on Mo or a silicide.", "That check is of clean faces. Among spectators only two values were checked, water's binding among O on Ru and CO's barrier to burning among O on Rh (with 0.44 of a layer, against the measured 0.5), and the mean absolute error was 0.18 eV (20% of the mean size) in rev-vdW-DF2, 0.33 (37%) in r²SCAN+rVV10, 0.18 (21%) in optB88-vdW and 0.27 (30%) in RPBE. These are too few for a pass.", "A lower arrangement may exist. A fragment that is no step's reactant has seldom had such a start.", "Of 161 random states and tops on covered faces, a search twice as long from another seed found one lower by over 0.1 eV for 29 (18%), by 1.12 eV at most, and only a higher one for 25. It found one for 1 of the 2 that had none.", "In 14 random cases with no spin in the narrower cells, VASP's r²SCAN+rVV10 gave the saddles' heights over their two ends within 0.008 eV of this program's on average (1.0% of their mean size), and 0.04 eV at worst."], "outcome": "The top is a saddle that was converged on DFT's forces, with a negative curvature along its mode. DFT relaxations from its two sides gave the structures before and after it. Those could stop at 0.05 eV/Å, so either may be a shelf and no true minimum.", "top_above_the_reactants_eV": {"covered": {"rev-vdW-DF2": 0.67, "r²SCAN+rVV10": 0.74, "optB88-vdW": 0.78, "RPBE": 0.75, "range": "0.11 eV, 15% of their mean size (0.11 eV without RPBE)"}, "clean": {"rev-vdW-DF2": 0.81, "r²SCAN+rVV10": 0.87, "optB88-vdW": 0.84, "RPBE": 0.89}}, "top_above_the_free_molecule_eV": {"covered": {"rev-vdW-DF2": 0.1, "r²SCAN+rVV10": 0.05, "optB88-vdW": 0.2, "RPBE": 0.6, "range": "0.55 eV, 232% of their mean size (0.15 eV without RPBE)", "signs": "agree"}, "clean": {"rev-vdW-DF2": 0.2, "r²SCAN+rVV10": 0.12, "optB88-vdW": 0.23, "RPBE": 0.72}}, "top_above_the_products_eV": {"covered": {"rev-vdW-DF2": 1.13, "r²SCAN+rVV10": 1.24, "optB88-vdW": 1.15, "RPBE": 1.04, "range": "0.20 eV, 18% of their mean size (0.11 eV without RPBE)"}, "clean": {"rev-vdW-DF2": 1.34, "r²SCAN+rVV10": 1.49, "optB88-vdW": 1.33, "RPBE": 1.17}}, "reaction_energy_eV": {"covered": {"rev-vdW-DF2": -0.46, "r²SCAN+rVV10": -0.5, "optB88-vdW": -0.37, "RPBE": -0.29, "range": "0.21 eV, 52% of their mean size (0.13 eV without RPBE)", "signs": "agree"}, "clean": {"rev-vdW-DF2": -0.53, "r²SCAN+rVV10": -0.62, "optB88-vdW": -0.49, "RPBE": -0.28}}, "rise_of_the_top_from_the_clean_face_eV": {"rev-vdW-DF2": -0.1, "r²SCAN+rVV10": -0.08, "optB88-vdW": -0.03, "RPBE": -0.11, "range": "0.08 eV, of values near zero (0.07 eV without RPBE)", "signs": "too near zero to tell"}, "rates": {"about": "By transition-state theory, at kT/h over the highest in free energy of the top and the two sides, with no tunnelling, diffusion or count of equivalent paths. Where two fragments meet, a constant is per site, and is to be multiplied by both coverages. The adsorbate's atoms vibrate harmonically on a rigid slab, with imaginary modes and those under 50 cm⁻¹ raised to that, which understates the entropy of what is loosely bound. They leave out the layer's own vibrations and the entropy of its arrangements.", "°C": [200, 300, 400], "forward": {"rev-vdW-DF2_zero_point_change_to_the_top_eV": -0.2, "rev-vdW-DF2_prefactor_over_the_top_at_300_°C_per_s": "2.4e+12", "log10_rate_constant_per_s": {"rev-vdW-DF2": [7.3, 8.3, 8.9], "r²SCAN+rVV10": [6.6, 7.6, 8.4], "optB88-vdW": [6.2, 7.3, 8.1], "RPBE": [6.6, 7.6, 8.4], "range": [1.1, 1.0, 0.8], "range_without_RPBE": [1.1, 1.0, 0.8]}}, "backward": {"rev-vdW-DF2_zero_point_change_to_the_top_eV": -0.09, "rev-vdW-DF2_prefactor_over_the_top_at_300_°C_per_s": "2.3e+13", "log10_rate_constant_per_s": {"rev-vdW-DF2": [2.2, 4.2, 5.6], "r²SCAN+rVV10": [1.0, 3.2, 4.8], "optB88-vdW": [2.0, 4.0, 5.5], "RPBE": [3.1, 5.0, 6.3], "range": [2.1, 1.8, 1.5], "range_without_RPBE": [1.2, 1.0, 0.8]}}, "from_the_gas": {"about": "Of an ideal gas that is trapped at every collision, and then either leaves or takes this step, on 15 sites a nm². It assumes a free way to where the path begins, which may be a ready hole in the layer, so the real chance may be orders of magnitude lower.", "collisions_per_site_and_s_at_10_Pa": [19000.0, 17000.0, 16000.0], "log10_chance_per_collision_if_the_way_in_is_free": {"rev-vdW-DF2": [-2.4, -2.3, -2.3], "r²SCAN+rVV10": [-1.8, -1.9, -1.9], "optB88-vdW": [-3.5, -3.2, -3.1], "RPBE": [-7.7, -6.8, -6.0], "range": [5.9, 4.9, 4.1], "range_without_RPBE": [1.7, 1.3, 1.2]}}}, "in_rev-vdW-DF2": {"apart": {"H2O*": "O to 1 Ru", "H*": "H to 3 Ru", "OH*": "O to 2 Ru"}, "along_the_path": {"before": {"eV_against_the_top_on_the_structures_mesh": -0.69, "parting_O1–H3_Å": 0.98, "bonded": "O to 1 Ru"}, "top": {"eV_against_the_top_on_the_structures_mesh": 0.0, "parting_O1–H3_Å": 1.44, "bonded": "O to 1 Ru"}, "after": {"eV_against_the_top_on_the_structures_mesh": -1.07, "parting_O1–H3_Å": 2.99, "bonded": "O to 2 Ru; H to 3 Ru"}}, "at_the_top": {"bonds_to_the_slab_Å": {"O1–Ru(s)": [2.14]}, "own_bonds_Å": {"O1–H2": 0.98}, "bader_charge_e": -0.39, "bader_charges_e": {"O1": -1.01, "H2": 0.52, "H3": 0.1}, "work_function_eV": {"the_layer_alone": 4.05, "with_it": 4.12}, "wavenumbers_cm-1": "1166i 127 137 367 378 657 742 851 3573", "to_the_nearest_spectators_Å": ["H3–H(l) 3.25", "O1–C(l) 3.44"], "structure_Å": "O1 0.00 0.00 2.00; H2 0.53 0.75 2.34; H3 -1.00 0.66 1.20; Ru(s) 0.42 -0.15 -0.09; H(l) -3.69 0.16 2.97; C(l) 0.63 -3.37 1.66"}}, "notes": ["Some of the clean face's values are from a cell of another width."], "doubts": ["The barrier to getting through the layer from the gas has no estimate here, and may be what limits this step."], "run_times": ["a search for a fragment's layers with the learned potential PET-MAD (212 atoms): 4,407 s on 16 vCPUs (AMD EPYC).", "anneals by molecular dynamics, and relaxations with a learned potential, and not DFT (132 atoms): 113 s on one shared H100.", "relaxations with a learned potential, and not DFT (132 atoms): 1 s on one shared H100.", "rev-vdW-DF2 relaxation of a slab in our DFT code, 4 runs (132 atoms): 158 to 423 s each on 16 vCPUs (AMD EPYC).", "a run of our DFT code that needed more memory (132 atoms): 815 s on 16 vCPUs (AMD EPYC).", "rev-vdW-DF2 single point on a slab in our DFT code, with a search for lower electronic states (132 atoms): 463 s on 32 vCPUs (AMD EPYC).", "a search for a fragment's poses with the learned potential PET-MAD (103 atoms): 114 s on 16 vCPUs (AMD EPYC).", "a search for a step's saddles with the learned potential PET-MAD, 2 runs (103 to 135 atoms): 1,104 to 1,314 s each on 16 vCPUs (AMD EPYC).", "a search for a fragment's poses among spectators with the learned potential PET-MAD (135 atoms): 353 s on 16 vCPUs (Intel Xeon).", "rev-vdW-DF2 search for a saddle and its ends in our DFT code, with the learned potential PET-MAD choosing the steps (135 atoms): 6,694 s on 16 vCPUs (Intel Xeon).", "r²SCAN+rVV10 single point on a slab in our DFT code, with a search for lower electronic states, 2 runs (132 to 135 atoms): 349 to 1,385 s each on 16 vCPUs (AMD EPYC, Intel Xeon).", "optB88-vdW single point on a slab in our DFT code, with a search for lower electronic states, 2 runs (132 to 135 atoms): 102 to 142 s each on 16 vCPUs (AMD EPYC).", "RPBE single point on a slab in our DFT code, with a search for lower electronic states, 2 runs (132 to 135 atoms): 103 to 318 s each on 16 vCPUs (AMD EPYC, Intel Xeon).", "rev-vdW-DF2 single point on a slab in our DFT code, with a search for lower electronic states, 2 runs (132 to 135 atoms): 83 to 1,054 s each on 16 vCPUs (AMD EPYC).", "rev-vdW-DF2 force constants of an adsorbate by finite differences in our DFT code (135 atoms): 709 s on 16 vCPUs (AMD EPYC)."]}